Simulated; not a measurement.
{"formula": "CaLa2Co", "space_group": "R-3m", "property": "orbital make-up of the electronic states", "method": {"name": "r²SCAN, with Löwdin's projections of the states", "program": "our DFT code", "known_error": "In our tests on 61 crystals, our DFT code and VASP agreed within 0.05 eV on a centre and 1 point on a share nine times in ten, but another choice of orbitals often changes a share by 10 to 60% of itself, and typically moves a centre by 0.1 eV, or by 0.3 for an early metal's d and 0.7 for a metal's p."}, "notes": ["Our DFT code projects the states on free atoms' orbitals, made orthogonal by Löwdin's method, and our own script averages over energy, so counts and shares are approximate.", "A shell's centre is the mean energy of the middle 80% of its filled states, over all its element's atoms, and its marks are the means around their 10% and 90% points. Its count includes its share of the bonds, so a formally empty shell has one too.", "Energies are from the Fermi level, and states are counted down to −12 eV, or −17 for La 5d. A shell may have gaps between its marks, so its centre is a mean and needn't be a level. Weight in a distant band can pull a mark far out, and the centre too.", "Densities of states are of both spins, and are converged to about 5%, except beside narrow peaks and in dips. Those at the Fermi level are averaged over about 0.1 eV, so beside a steep edge they take in its tail.", "The rest of the states lies in shells that aren't named, such as most elements' outer s, or in no orbital, as between the atoms. Most metals' empty p shells aren't projected on, so their neighbours' counts and shares take in part of that weight.", "The empty d shell of Ca is projected on for the shares, and not for the counts.", "The d shells of Ca and La are wide enough to take in part of the neighbours' states, so their weight in the filled states and at the Fermi level can be too high.", "The f shell of La is empty in the free atom, so its count is mixed in from other states, and its weight in the filled states and at the Fermi level depends much on the projection.", "The remaining notes are on the crystal's structure and ground state.", "r²SCAN puts the magnetic metals Cr, Fe and Co too low in energy beside many of their compounds, so one that has been made can seem unstable, most of all where that element is among its competing phases."], "caution": "The crystal's structure or ground state is in some doubt; see the notes after the results.", "structure": {"cell": {"a": 4.013, "c": 29.884}, "sites": [["Ca", "3a", 0, 0, 0], ["La", "6c", 0, 0, 0.2166], ["Co", "3b", 0, 0, 0.5]], "relaxed_in": "r²SCAN", "starting_structure": "a calculated one from the Alexandria database"}, "values": {"filled_shells": {"La 5d": {"electrons_per_atom": 2.3, "centre_eV": -1.59, "lower_mark_eV": -2.5, "upper_mark_eV": -0.3}, "La 4f": {"electrons_per_atom": 0.2, "centre_eV": -1.37, "lower_mark_eV": -2.2, "upper_mark_eV": -0.3}, "Co 3d": {"electrons_per_atom": 8.0, "centre_eV": -1.58, "lower_mark_eV": -2.2, "upper_mark_eV": -1.1}}, "states_at_the_fermi_level_per_eV_per_atom": 0.95, "mean_states_per_eV_per_atom_in_ranges_from_the_fermi_level": {"−1.5 to 0 eV": 1.19, "−0.3 to 0 eV": 0.81, "0 to 0.3 eV": 1.12, "0 to 1.5 eV": 1.65}, "shares_at_the_fermi_level_percent": {"La 5d": 47, "Ca 3d": 18, "Co 3d": 7, "La 4f": 4, "the rest": 25}, "states_at_the_fermi_level_per_eV_per_atom_of_its_element": {"Ca 3d": 0.68, "La 5d": 0.89, "La 4f": 0.073, "Co 3d": 0.26}}, "ground_state": {"method": "r²SCAN", "program": "our DFT code", "energy_above_hull_meV_per_atom": 92, "magnetic_order": "none"}, "notes_on_the_results": {"notes": ["Within 1.5 eV of the Fermi level the density of states, per eV and atom and averaged over about 0.1 eV, is highest (2.78) at −1.35 eV. It stays above half of that from −1.93 to −1.12 eV, which reaches beyond those 1.5 eV. Within 1.5 eV of the Fermi level it is lowest (0.65) at −0.60 eV.", "The remaining notes are on the crystal's structure and ground state.", "Another structure of this formula, one from Alexandria in space group R3m, lies 9 meV per atom below the crystal."]}, "run_times": {"this_property": ["Our DFT code, r²SCAN single point with density of states, 2 runs (4 atoms, 10×10×10 k-mesh, 19×19×19 k-mesh for the density of states): 13 to 22 s each on 16 vCPUs (AMD EPYC).", "Of these, the runs added for the analysis of the shells (methods run: r²SCAN) used 3.5 vCPU-minutes.", "Of these, the runs added for the analysis of the Fermi level (methods run: r²SCAN) used 5.9 vCPU-minutes.", "A calculation may also rest on runs that weren't added for it."]}}